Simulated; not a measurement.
{"series": "The ions of ZrCp₂₋ₙ(NMe2)ₙ, in the gas", "what_changes": "the number of Cp ligands that NMe2 replaces, n", "about": "These values are gathered from the members' own records, and the series may have further members that aren't given here. A pair of members is compared in the methods that have both. The methods disagree on it if two put it in opposite orders, each by more than any stated margin, and it's otherwise too close to tell if one is within that margin. Signs are counted likewise. A percentage is null where the mean size is within the margin. Agreement between methods doesn't show that they're right.", "quantities": [{"quantity": "the vertical ionisation energy, in eV", "methods_and_checks": ["Single points in PySCF, in a triple-zeta basis with diffuse functions (quadruple zeta for CCSD(T)), on ωB97X-D3(BJ) structures, with a shared spin–orbit shift and, unless the value is vertical, zero-point energy. A member may never have been made. The check that follows covers only the members that are marked as within it. On 24 measured vertical ionisation energies of transition metals' compounds (d⁰ and d¹⁰ halides and oxides, metallocenes and two carbonyls), ωB97M-V is off by a mean of 0.22 eV (2.3%), which passes the limit of 5% that was set beforehand, as do its trends."], "members": [{"member": "ZrCp2", "ωB97M-V": 5.26, "PBE0-D3(BJ)": 5.34, "r²SCAN-D4": 5.42, "B2GP-PLYP-D3(BJ)": 5.27}, {"member": "ZrCp(NMe2)", "ωB97M-V": 5.41, "PBE0-D3(BJ)": 5.53, "r²SCAN-D4": 5.63, "B2GP-PLYP-D3(BJ)": 5.49, "CCSD(T)": 5.58}, {"member": "Zr(NMe2)2", "note": "The methods disagree on the spin of Zr(NMe2)2: the triplet is lower in r²SCAN-D4, by up to 0.03 eV. The relaxed Zr(NMe2)2 is taken as the singlet in every method. In ωB97M-V, Zr(NMe2)2 is a mixture of spins (⟨S²⟩ is 0.52, against 0.00 for a pure singlet), and no energy is corrected for that.", "ωB97M-V": 5.64, "PBE0-D3(BJ)": 5.56, "r²SCAN-D4": 5.54, "B2GP-PLYP-D3(BJ)": 5.6, "CCSD(T)": 5.65}], "agreement": {"margin": 0.05, "all methods": {"on_each_member's_sign": {"agree": 3, "disagree": 0}, "on_each_pair's_order": {"agree": 2, "disagree": 1}}, "PBE0-D3(BJ) against ωB97M-V": {"on_each_member's_sign": {"agree": 3, "disagree": 0}, "on_each_pair's_order": {"agree": 2, "disagree": 0, "too_close_to_tell": 1}, "mean_difference": 0.04, "mean_absolute_difference_as_percent_of_the_mean_size": 1.7, "mean_absolute_difference_in_changes_between_members_as_percent_of_their_mean_size": 52.6}, "r²SCAN-D4 against ωB97M-V": {"on_each_member's_sign": {"agree": 3, "disagree": 0}, "on_each_pair's_order": {"agree": 2, "disagree": 1}, "mean_difference": 0.0933, "mean_absolute_difference_as_percent_of_the_mean_size": 2.9, "mean_absolute_difference_in_changes_between_members_as_percent_of_their_mean_size": 84.2}, "B2GP-PLYP-D3(BJ) against ωB97M-V": {"on_each_member's_sign": {"agree": 3, "disagree": 0}, "on_each_pair's_order": {"agree": 3, "disagree": 0}, "mean_difference": 0.0167, "mean_absolute_difference_as_percent_of_the_mean_size": 0.8, "mean_absolute_difference_in_changes_between_members_as_percent_of_their_mean_size": 31.6}, "CCSD(T) against ωB97M-V": {"on_each_member's_sign": {"agree": 2, "disagree": 0}, "on_each_pair's_order": {"agree": 1, "disagree": 0}, "mean_difference": 0.09, "mean_absolute_difference_as_percent_of_the_mean_size": 1.6, "mean_absolute_difference_in_changes_between_members_as_percent_of_their_mean_size": 69.6}}}, {"quantity": "the adiabatic ionisation energy, in eV", "methods_and_checks": ["Single points in PySCF, in a triple-zeta basis with diffuse functions (quadruple zeta for CCSD(T)), on ωB97X-D3(BJ) structures, with a shared spin–orbit shift and, unless the value is vertical, zero-point energy. A member may never have been made. Each ion has the lowest form that any start reached. Other isomers weren't searched for, and may lie lower. The check that follows covers only the members that are marked as within it. On 23 measured adiabatic ionisation energies of transition metals' compounds (small oxides, carbonyls, Cp compounds and three monofluorides), ωB97M-V is off by a mean of 0.22 eV (2.9%), which passes the limit of 5% that was set beforehand, as do its trends."], "members": [{"member": "ZrCp2", "ωB97M-V": 5.2, "PBE0-D3(BJ)": 5.25, "r²SCAN-D4": 5.32, "B2GP-PLYP-D3(BJ)": 5.19}, {"member": "ZrCp(NMe2)", "ωB97M-V": 5.17, "PBE0-D3(BJ)": 5.19, "r²SCAN-D4": 5.22, "B2GP-PLYP-D3(BJ)": 5.16, "CCSD(T)": 5.21}, {"member": "Zr(NMe2)2", "note": "The methods disagree on the spin of Zr(NMe2)2: the triplet is lower in r²SCAN-D4, by up to 0.03 eV. The relaxed Zr(NMe2)2 is taken as the singlet in every method. In ωB97M-V, Zr(NMe2)2 is a mixture of spins (⟨S²⟩ is 0.52, against 0.00 for a pure singlet), and no energy is corrected for that.", "ωB97M-V": 5.49, "PBE0-D3(BJ)": 5.41, "r²SCAN-D4": 5.42, "B2GP-PLYP-D3(BJ)": 5.33, "CCSD(T)": 5.48}], "agreement": {"margin": 0.05, "all methods": {"on_each_member's_sign": {"agree": 3, "disagree": 0}, "on_each_pair's_order": {"agree": 2, "disagree": 0, "too_close_to_tell": 1}}, "PBE0-D3(BJ) against ωB97M-V": {"on_each_member's_sign": {"agree": 3, "disagree": 0}, "on_each_pair's_order": {"agree": 2, "disagree": 0, "too_close_to_tell": 1}, "mean_difference": -0.00333, "mean_absolute_difference_as_percent_of_the_mean_size": 0.9, "mean_absolute_difference_in_changes_between_members_as_percent_of_their_mean_size": 40.6}, "r²SCAN-D4 against ωB97M-V": {"on_each_member's_sign": {"agree": 3, "disagree": 0}, "on_each_pair's_order": {"agree": 2, "disagree": 0, "too_close_to_tell": 1}, "mean_difference": 0.0333, "mean_absolute_difference_as_percent_of_the_mean_size": 1.5, "mean_absolute_difference_in_changes_between_members_as_percent_of_their_mean_size": 59.4}, "B2GP-PLYP-D3(BJ) against ωB97M-V": {"on_each_member's_sign": {"agree": 3, "disagree": 0}, "on_each_pair's_order": {"agree": 2, "disagree": 0, "too_close_to_tell": 1}, "mean_difference": -0.06, "mean_absolute_difference_as_percent_of_the_mean_size": 1.1, "mean_absolute_difference_in_changes_between_members_as_percent_of_their_mean_size": 46.9}, "CCSD(T) against ωB97M-V": {"on_each_member's_sign": {"agree": 2, "disagree": 0}, "on_each_pair's_order": {"agree": 1, "disagree": 0}, "mean_difference": 0.015, "mean_absolute_difference_as_percent_of_the_mean_size": 0.5, "mean_absolute_difference_in_changes_between_members_as_percent_of_their_mean_size": 15.6}}}, {"quantity": "the adiabatic electron affinity, in eV", "methods_and_checks": ["Single points in PySCF, in a triple-zeta basis with diffuse functions (quadruple zeta for CCSD(T)), on ωB97X-D3(BJ) structures, with a shared spin–orbit shift and, unless the value is vertical, zero-point energy. A member may never have been made. Each ion has the lowest form that any start reached. Other isomers weren't searched for, and may lie lower. The check that follows covers only the members that are marked as within it. On 36 measured adiabatic electron affinities of transition metals' compounds (mostly oxides and carbonyls, with only two halides), ωB97M-V is off by a mean of 0.20 eV (9.8%), which passes the limit of 12% that was set beforehand, as do its trends."], "members": [{"member": "ZrCp2", "ωB97M-V": 0.27, "PBE0-D3(BJ)": 0.43, "r²SCAN-D4": 0.52, "B2GP-PLYP-D3(BJ)": 0.37}, {"member": "ZrCp(NMe2)", "note": "The methods disagree on the spin of ZrCp(NMe2)⁻: the doublet is lower in ωB97M-V, by up to 0.14 eV. The relaxed ZrCp(NMe2)⁻ is taken as the quartet in every method.", "ωB97M-V": 0.22, "PBE0-D3(BJ)": 0.36, "r²SCAN-D4": 0.42, "B2GP-PLYP-D3(BJ)": 0.21, "CCSD(T)": 0.33}, {"member": "Zr(NMe2)2", "note": "The methods disagree on the spin of Zr(NMe2)2: the triplet is lower in r²SCAN-D4, by up to 0.03 eV. The relaxed Zr(NMe2)2 is taken as the singlet in every method. In ωB97M-V, Zr(NMe2)2 is a mixture of spins (⟨S²⟩ is 0.52, against 0.00 for a pure singlet), and no energy is corrected for that. Its own record has more doubts.", "ωB97M-V": 0.36, "PBE0-D3(BJ)": 0.32, "r²SCAN-D4": 0.31, "B2GP-PLYP-D3(BJ)": 0.32, "CCSD(T)": 0.45}], "agreement": {"margin": 0.05, "all methods": {"on_each_member's_sign": {"agree": 3, "disagree": 0}, "on_each_pair's_order": {"agree": 0, "disagree": 2, "too_close_to_tell": 1}}, "PBE0-D3(BJ) against ωB97M-V": {"on_each_member's_sign": {"agree": 3, "disagree": 0}, "on_each_pair's_order": {"agree": 0, "disagree": 1, "too_close_to_tell": 2}, "mean_difference": 0.0867, "mean_absolute_difference_as_percent_of_the_mean_size": 40.0, "mean_absolute_difference_in_changes_between_members_as_percent_of_their_mean_size": 142.9}, "r²SCAN-D4 against ωB97M-V": {"on_each_member's_sign": {"agree": 3, "disagree": 0}, "on_each_pair's_order": {"agree": 0, "disagree": 2, "too_close_to_tell": 1}, "mean_difference": 0.133, "mean_absolute_difference_as_percent_of_the_mean_size": 58.8, "mean_absolute_difference_in_changes_between_members_as_percent_of_their_mean_size": 214.3}, "B2GP-PLYP-D3(BJ) against ωB97M-V": {"on_each_member's_sign": {"agree": 3, "disagree": 0}, "on_each_pair's_order": {"agree": 1, "disagree": 0, "too_close_to_tell": 2}, "mean_difference": 0.0167, "mean_absolute_difference_as_percent_of_the_mean_size": 17.6, "mean_absolute_difference_in_changes_between_members_as_percent_of_their_mean_size": 100.0}, "CCSD(T) against ωB97M-V": {"on_each_member's_sign": {"agree": 2, "disagree": 0}, "on_each_pair's_order": {"agree": 1, "disagree": 0}, "mean_difference": 0.1, "mean_absolute_difference_as_percent_of_the_mean_size": 34.5, "mean_absolute_difference_in_changes_between_members_as_percent_of_their_mean_size": 14.3}}}, {"quantity": "the peak of the total cross section for ionisation by electrons, in Å²", "methods_and_checks": ["The binary-encounter-Bethe (BEB) model, on PySCF's Hartree–Fock orbitals with its threshold moved to DFT's ionisation energy, or on G₀W₀'s levels from ωB97X-D3(BJ). Both have core potentials beyond Ne. On 1 measured peak cross section of a transition metal's compound, BEB on Hartree–Fock's levels is off by 0.30 Å² (2.0%), but that is too few to judge."], "members": [{"member": "ZrCp2", "BEB on Hartree–Fock's levels": 27.9, "BEB on G₀W₀'s levels": 32.0}, {"member": "ZrCp(NMe2)", "BEB on Hartree–Fock's levels": 24.4, "BEB on G₀W₀'s levels": 28.1}, {"member": "Zr(NMe2)2", "note": "The methods disagree on the spin of Zr(NMe2)2: the triplet is lower in r²SCAN-D4, by up to 0.03 eV. The relaxed Zr(NMe2)2 is taken as the singlet in every method. In ωB97M-V, Zr(NMe2)2 is a mixture of spins (⟨S²⟩ is 0.52, against 0.00 for a pure singlet), and no energy is corrected for that.", "BEB on Hartree–Fock's levels": 21.1, "BEB on G₀W₀'s levels": 24.6}], "agreement": {"BEB on G₀W₀'s levels against BEB on Hartree–Fock's levels": {"on_each_member's_sign": {"agree": 3, "disagree": 0}, "on_each_pair's_order": {"agree": 3, "disagree": 0}, "mean_difference": 3.77, "mean_absolute_difference_as_percent_of_the_mean_size": 15.4, "mean_absolute_difference_in_changes_between_members_as_percent_of_their_mean_size": 8.8}}}, {"quantity": "the mean static electronic polarisability, in Å³", "methods_and_checks": ["ωB97M-V without its VV10 term, in PySCF, with all electrons in x2c-TZVPPall and diffuse functions. The polarisability is the electronic part alone, from the dipole in small static fields. The check that follows covers only the members that are marked as within it. On 16 measured polarisabilities (of hydrides, halides, three metallocenes and OsO4), ωB97M-V is off by a mean of 0.31 Å³ (3.6%), which passes the limit of 6% that was set beforehand, as do its trends."], "members": [{"member": "ZrCp2", "ωB97M-V": 23.1}, {"member": "ZrCp(NMe2)", "ωB97M-V": 23.3}, {"member": "Zr(NMe2)2", "note": "The methods disagree on the spin of Zr(NMe2)2: the triplet is lower in r²SCAN-D4, by up to 0.03 eV. The relaxed Zr(NMe2)2 is taken as the singlet in every method. In ωB97M-V, Zr(NMe2)2 is a mixture of spins (⟨S²⟩ is 0.52, against 0.00 for a pure singlet), and no energy is corrected for that.", "ωB97M-V": 23.5}]}]}